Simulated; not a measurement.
{"formula": "ZrCoSn", "space_group": "P-62m", "property": "electric field gradients and quadrupole couplings", "method": {"name": "r²SCAN", "program": "dft", "known_error": "In our tests on 74 crystals, none a known magnet or with a U, 83 quadrupole couplings lay typically 10% from the measured ones, but small ones can be far off, and in four salts with nearly degenerate d orbitals Fe's Mössbauer splittings were mostly 1.6 to 3 times too large."}, "notes": ["The gradients are for atoms at rest. Vzz is the tensor's principal value of largest size. A coupling is the size of eQVzz/h, for the isotope's tabulated quadrupole moment Q (Stone, IAEA, INDC(NDS)-0833, 2021). A site's number counts its element's sites in the structure's order.", "Spin–orbit coupling is left out, which can move the gradients at and beside Sn. In our tests it moved some heavy elements' by next to nothing, and Bi's in Bi₂Se₃ by over half.", "The gradients are those of the magnetic state, whose order, uneven filling of the orbitals or slight distortion can give a site a gradient or an asymmetry that the structure's symmetry forbids. Where it makes a site's atoms differ, the largest is given. An NQR line leaves out the hyperfine field of that order, which would split it.", "The remaining notes are on the crystal's structure and ground state.", "r²SCAN puts the magnetic metals Cr, Fe and Co too low in energy beside many of their compounds, so one that has been made can seem unstable, most of all where that element is among its competing phases.", "r²SCAN can give a metal moments that are too large, or that the real one lacks, and can choose the wrong order."], "caution": "Some of these results are doubtful; see the notes after them.", "values": {"sites": {"Zr": {"Vzz_1e21_V_per_m2": 3.37, "asymmetry": 0.69, "isotope": "91Zr", "quadrupole_coupling_size_MHz": 14.4, "highest_NQR_line_MHz": 4.0}, "Co1": {"Vzz_1e21_V_per_m2": 1.97, "asymmetry": 0.0, "Vzz_axis": "along c", "isotope": "59Co", "quadrupole_coupling_size_MHz": 20.0, "highest_NQR_line_MHz": 4.29}, "Co2": {"Vzz_1e21_V_per_m2": 6.37, "asymmetry": 0.0, "Vzz_axis": "along c", "isotope": "59Co", "quadrupole_coupling_size_MHz": 64.7, "highest_NQR_line_MHz": 13.9}, "Sn": {"Vzz_1e21_V_per_m2": -4.43, "asymmetry": 0.09}}}, "structure": {"cell": {"a": 7.137, "c": 3.598}, "sites": [["Zr", "3f", 0.3945, 0, 0], ["Co", "1a", 0, 0, 0], ["Co", "2d", "1/3", "2/3", 0.5], ["Sn", "3g", 0.736, 0, 0.5]], "relaxed_in": "r²SCAN", "starting_structure": "a guess, made by putting other elements into another crystal's structure, and relaxing or resizing it with learned potentials"}, "ground_state": {"method": "r²SCAN", "program": "dft", "energy_above_hull_meV_per_atom": 20, "magnetic_order": "antiferromagnetic"}, "notes_on_the_results": {"notes": ["By Löwdin's projections, Co1's d orbitals hold 8.05 electrons, and dxy + dx²−y² − (dxz + dyz)/2 − dz² is −0.03, with z along the axis of Vzz; Co2's d orbitals hold 7.85 electrons, and dxy + dx²−y² − (dxz + dyz)/2 − dz² is +0.19, with z along the axis of Vzz. These counts move charge from anions to cations, so they compare only between sites with like neighbours, and to about 0.03 electron. A positive imbalance makes Vzz more positive, but uneven p orbitals, which aren't counted, often outweigh it.", "At Zr and Sn, a coarser mesh of k-points may change the gradient by up to a quarter, or by 0.04 × 10²¹ V/m² where it is small.", "The remaining notes are on the crystal's structure and ground state.", "The crystal's relaxation began in space group P-62c with 18 atoms in the primitive cell, and ended within 0.03 Å of the higher symmetry of space group P-62m."]}, "run_times": {"this_property": ["r²SCAN single point with electric field gradients, 2 runs (18 atoms, spin-polarised): 2.2 min (7×7×7 k-mesh) and 4.6 min (9×9×9 k-mesh) on 16 vCPUs (Intel Xeon).", "r²SCAN single point (18 atoms, 7×7×7 k-mesh, spin-polarised): 60 s on 16 vCPUs (AMD EPYC).", "Together these used 2.1 vCPU-hours."]}}